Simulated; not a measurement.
{"formula": "C12H12AgK5N2O22S4", "space_group": "P-1", "property": "electric field gradients and quadrupole couplings", "method": {"name": "r²SCAN+rVV10", "program": "dft", "known_error": "In our tests on 74 crystals, 83 quadrupole couplings of various elements lay typically 10% from the measured ones, and within 25% four times in five, though small ones can be far off."}, "notes": ["The gradients are for atoms at rest. Vzz is the tensor's principal value of largest size. A coupling is the size of eQVzz/h, for the isotope's tabulated quadrupole moment Q (Stone, IAEA, INDC(NDS)-0833, 2021). A site's number counts its element's sites in the structure's order.", "Our tests had no ²H, and no ¹⁴N in a molecule. Where water or a CH₃, NH₃ or NH₄ group turns, a measured coupling is an average, and can be far smaller.", "The remaining notes are on the crystal's structure and ground state.", "r²SCAN+rVV10 puts Cu's and Ag's filled d levels too high, so such a compound's gap is typically 0.8 to 1.5 eV too narrow, and can close."], "caution": "Some of these results are doubtful; see the notes after them.", "values": {"sites": {"K1": {"Vzz_1e21_V_per_m2": 1.6, "asymmetry": 0.29, "isotope": "39K", "quadrupole_coupling_size_MHz": 2.33, "highest_NQR_line_MHz": 1.18}, "K2": {"Vzz_1e21_V_per_m2": -1.21, "asymmetry": 0.44, "isotope": "39K", "quadrupole_coupling_size_MHz": 1.76, "highest_NQR_line_MHz": 0.91}, "K3": {"Vzz_1e21_V_per_m2": 1.32, "asymmetry": 0.89, "isotope": "39K", "quadrupole_coupling_size_MHz": 1.93, "highest_NQR_line_MHz": 1.08}, "Ag": {"Vzz_1e21_V_per_m2": -13.4, "asymmetry": 0.78}, "C1": {"Vzz_1e21_V_per_m2": 3.56, "asymmetry": 0.34}, "C2": {"Vzz_1e21_V_per_m2": -1.48, "asymmetry": 0.18}, "C3": {"Vzz_1e21_V_per_m2": 2.86, "asymmetry": 0.39}, "C4": {"Vzz_1e21_V_per_m2": 3.77, "asymmetry": 0.2}, "C5": {"Vzz_1e21_V_per_m2": 3.14, "asymmetry": 0.25}, "C6": {"Vzz_1e21_V_per_m2": -1.6, "asymmetry": 0.19}, "O1": {"Vzz_1e21_V_per_m2": 12.2, "asymmetry": 0.16, "isotope": "17O", "quadrupole_coupling_size_MHz": 7.55, "highest_NQR_line_MHz": 2.25}, "O2": {"Vzz_1e21_V_per_m2": 12.2, "asymmetry": 0.2, "isotope": "17O", "quadrupole_coupling_size_MHz": 7.54, "highest_NQR_line_MHz": 2.24}, "O3": {"Vzz_1e21_V_per_m2": -15.4, "asymmetry": 0.77, "isotope": "17O", "quadrupole_coupling_size_MHz": 9.55, "highest_NQR_line_MHz": 2.62}, "O4": {"Vzz_1e21_V_per_m2": -12.9, "asymmetry": 0.85, "isotope": "17O", "quadrupole_coupling_size_MHz": 7.96, "highest_NQR_line_MHz": 2.16}, "O5": {"Vzz_1e21_V_per_m2": 12.0, "asymmetry": 0.12, "isotope": "17O", "quadrupole_coupling_size_MHz": 7.41, "highest_NQR_line_MHz": 2.22}, "O6": {"Vzz_1e21_V_per_m2": -20.6, "asymmetry": 0.93, "isotope": "17O", "quadrupole_coupling_size_MHz": 12.8, "highest_NQR_line_MHz": 3.42}, "O7": {"Vzz_1e21_V_per_m2": 12.6, "asymmetry": 0.1, "isotope": "17O", "quadrupole_coupling_size_MHz": 7.83, "highest_NQR_line_MHz": 2.34}, "O8": {"Vzz_1e21_V_per_m2": 12.2, "asymmetry": 0.15, "isotope": "17O", "quadrupole_coupling_size_MHz": 7.56, "highest_NQR_line_MHz": 2.26}, "O9": {"Vzz_1e21_V_per_m2": -21.4, "asymmetry": 0.89, "isotope": "17O", "quadrupole_coupling_size_MHz": 13.3, "highest_NQR_line_MHz": 3.57}, "O10": {"Vzz_1e21_V_per_m2": -15.9, "asymmetry": 0.42, "isotope": "17O", "quadrupole_coupling_size_MHz": 9.82, "highest_NQR_line_MHz": 2.85}, "O11": {"Vzz_1e21_V_per_m2": 11.9, "asymmetry": 0.16, "isotope": "17O", "quadrupole_coupling_size_MHz": 7.35, "highest_NQR_line_MHz": 2.2}, "N": {"Vzz_1e21_V_per_m2": -2.19, "asymmetry": 0.79, "Vzz_axis": "at 60° to its shortest bond (to O)", "isotope": "14N", "quadrupole_coupling_size_MHz": 1.08, "highest_NQR_line_MHz": 1.02}, "H1": {"Vzz_1e21_V_per_m2": 4.03, "asymmetry": 0.11, "isotope": "2H", "quadrupole_coupling_size_MHz": 0.279, "highest_NQR_line_MHz": 0.216}, "H2": {"Vzz_1e21_V_per_m2": 3.94, "asymmetry": 0.14, "isotope": "2H", "quadrupole_coupling_size_MHz": 0.272, "highest_NQR_line_MHz": 0.213}, "H3": {"Vzz_1e21_V_per_m2": 2.79, "asymmetry": 0.04, "isotope": "2H", "quadrupole_coupling_size_MHz": 0.193, "highest_NQR_line_MHz": 0.146}, "H4": {"Vzz_1e21_V_per_m2": 4.17, "asymmetry": 0.13, "isotope": "2H", "quadrupole_coupling_size_MHz": 0.288, "highest_NQR_line_MHz": 0.226}, "H5": {"Vzz_1e21_V_per_m2": 3.42, "asymmetry": 0.13, "isotope": "2H", "quadrupole_coupling_size_MHz": 0.236, "highest_NQR_line_MHz": 0.185}, "H6": {"Vzz_1e21_V_per_m2": 2.68, "asymmetry": 0.04, "isotope": "2H", "quadrupole_coupling_size_MHz": 0.185, "highest_NQR_line_MHz": 0.14}, "S1": {"Vzz_1e21_V_per_m2": -0.99, "asymmetry": 0.35, "isotope": "33S", "quadrupole_coupling_size_MHz": 1.66, "highest_NQR_line_MHz": 0.844}, "S2": {"Vzz_1e21_V_per_m2": 1.73, "asymmetry": 0.15, "isotope": "33S", "quadrupole_coupling_size_MHz": 2.9, "highest_NQR_line_MHz": 1.45}}}, "structure": {"cell": {"a": 6.926, "b": 8.982, "c": 11.032, "alpha": 87.51, "beta": 84.58, "gamma": 77.68}, "sites": [["K", "1a", 0, 0, 0], ["K", "2i", 0.2406, -0.0082, 0.5296], ["K", "2i", 0.4131, 0.1178, 0.1944], ["Ag", "1c", 0, 0.5, 0], ["C", "2i", 0.2253, 0.5409, 0.598], ["C", "2i", 0.2182, 0.595, 0.7129], ["C", "2i", 0.3231, 0.3906, 0.5721], ["C", "2i", 0.312, 0.501, 0.805], ["C", "2i", 0.4054, 0.282, 0.6657], ["C", "2i", 0.3957, 0.3513, 0.7833], ["O", "2i", 0.0404, 0.1662, 0.3484], ["O", "2i", 0.0427, 0.2494, 0.1346], ["O", "2i", 0.0843, 0.808, 0.3645], ["O", "2i", 0.116, 0.593, 0.1596], ["O", "2i", 0.2158, 0.874, 0.7748], ["O", "2i", 0.2653, 0.4427, 0.3713], ["O", "2i", 0.3065, 0.8355, 0.1282], ["O", "2i", 0.3601, 0.1193, 0.9252], ["O", "2i", 0.4295, 0.2184, 0.4192], ["O", "2i", 0.4786, 0.1429, 0.651], ["O", "2i", 0.4625, 0.3327, 1.0111], ["N", "2i", 0.3388, 0.3485, 0.4488], ["H", "2i", 0.2057, 0.5106, 0.1981], ["H", "2i", 0.1706, 0.8392, 0.2981], ["H", "2i", 0.1577, 0.6136, 0.526], ["H", "2i", 0.0598, 0.7144, 0.335], ["H", "2i", 0.192, 0.6721, 0.1377], ["H", "2i", 0.3209, 0.5467, 0.8935], ["S", "2i", 0.0789, 0.7766, 0.7529], ["S", "2i", 0.4816, 0.2337, 0.9078]], "relaxed_in": "r²SCAN+rVV10", "starting_structure": "a measured one from the Crystallography Open Database"}, "ground_state": {"method": "r²SCAN+rVV10", "program": "dft", "energy_above_hull_meV_per_atom": 274, "magnetic_order": "none"}, "notes_on_the_results": {"notes": ["By Löwdin's projections, N's p orbital along the axis of Vzz holds 1.13 electrons, and the two across it 1.07 each on average. These counts move charge from anions to cations, so they compare only between sites with like neighbours, and to about 0.03 electron. In our tests an imbalance of under 0.2 electron followed the gradient poorly.", "Where the asymmetry is near 1, Vzz's sign and axis say little.", "The remaining notes are on the crystal's structure and ground state.", "Its volume ends 8% smaller than in the measured structure from which it began."]}, "run_times": {"this_property": ["r²SCAN+rVV10 single point with electric field gradients (58 atoms, 72 k-points): 30 s on 16 vCPUs (AMD EPYC).", "r²SCAN+rVV10 single point (58 atoms, 72 k-points): 57 s on 16 vCPUs (AMD EPYC).", "Together these used 23 vCPU-minutes."]}}